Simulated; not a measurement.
{"formula": "Cs3Pb2I5Cl2", "space_group": "I4/mmm", "property": "relaxed structure and formation energy", "method": {"name": "r²SCAN+rVV10", "program": "dft"}, "notes": ["A learned potential took the relaxation's first steps, and DFT finished it. No distortion of lower symmetry was looked for, except any that an order of spins or orbitals brings, so the crystal may be unstable against one.", "The values with spin–orbit coupling rest on a further run, with no atom moved. All the others leave it out. In our tests on four compounds of Pb, formation energies lay 0.12 eV per atom below measured enthalpies on average without the coupling, and 0.03 below with it.", "The hull is built from a list of measured and predicted phases of these elements, in the same method. Most of those were relaxed by a learned potential and then loosely by DFT, which in a few left the potential's cell as it was.", "Without spin–orbit coupling, which lowers free atoms of Tl, Pb, Bi and Po, the cohesive energy is too high.", "A label such as Cs1 counts that element's sites, in the structure's order.", "The formation energy is relative to bcc Cs, fcc Pb, solid I₂ and Cl₂ molecules.", "Our list of phases has no other structure of this formula, so none was compared.", "Without spin–orbit coupling, the gap in r²SCAN+rVV10 of a halide of Tl or Pb is typically about 10% too narrow.", "With spin–orbit coupling a gap in r²SCAN+rVV10 is usually too narrow, so it needn't be nearer the real one than the gap without."], "values": {"formation_energy_eV_per_atom": -1.398, "energy_above_hull_meV_per_atom": 82, "cohesive_energy_eV_per_atom": 2.93, "band_gap_eV": 2.09, "gap_is_direct": true, "least_direct_gap_eV": 2.09, "density_g_per_cm3": 4.34, "volume_Å3_per_atom": 48.42, "magnetic_order": "none", "formation_energy_with_spin_orbit_eV_per_atom": -1.351, "band_gap_with_spin_orbit_eV": 1.13, "least_direct_gap_with_spin_orbit_eV": 1.13, "dimensions_of_bonding": 3, "is_polar": false, "nearest_neighbours_Å": {"Pb–Cl": 2.75, "Pb–I": 3.15, "Cs–Cl": 3.32, "Cs–I": 3.97}, "neighbours": {"Cs1": "12 I (8 at 4.34 and 4 at 4.44 Å) [CsI₁₂ cuboctahedron]", "Cs2": "1 Cl at 3.32 Å and 4 I at 3.97 Å", "Pb": "1 Cl at 2.75 Å and 5 I (4 at 3.15 and 1 at 3.24 Å) [PbClI₅ octahedron, angles 85 to 95°]", "I1": "2 Pb at 3.24 Å (180° apart) and 4 Cs at 4.44 Å", "I2": "2 Pb at 3.15 Å (171° apart) and 4 Cs (2 at 3.97 and 2 at 4.34 Å)", "Cl": "1 Pb at 2.75 Å and 1 Cs at 3.32 Å"}, "lowest_mixture_of_other_formulas": [{"formula": "Cs2PbI2Cl2", "space_group": "I4/mmm", "share_of_atoms": 0.583, "formation_energy_eV_per_atom": -1.683, "structure_is_from": "the Materials Project"}, {"formula": "CsPbI3", "space_group": "Pnma", "share_of_atoms": 0.417, "formation_energy_eV_per_atom": -1.196, "structure_is_from": "the Materials Project"}], "energy_above_that_mixture_meV_per_atom": 82}, "structure": {"cell": {"a": 6.279, "c": 29.472}, "sites": [["Cs", "2a", 0, 0, 0], ["Cs", "4e", 0, 0, 0.184], ["Pb", "4e", 0, 0, 0.3899], ["I", "2b", 0, 0, 0.5], ["I", "8g", 0, 0.5, 0.1015], ["Cl", "4e", 0, 0, 0.2966]], "relaxed_in": "r²SCAN+rVV10", "before_relaxation": {"source": "a calculated one from the Alexandria database", "space_group": "I4/mmm", "cell": {"a": 6.413, "c": 29.975}, "sites": [["Cs", "2a", 0, 0, 0], ["Cs", "4e", 0, 0, 0.1854], ["Pb", "4e", 0, 0, 0.3898], ["I", "2b", 0, 0, 0.5], ["I", "8g", 0, 0.5, 0.1039], ["Cl", "4e", 0, 0, 0.2973]]}}, "notes_on_the_results": {"notes": ["Through its 5 I and 1 Cl, Pb shares corners with 5 Pb (Pb–I–Pb 171 to 180°). That count leaves out Cs.", "No moments survive from a start with parallel spins.", "The band gap is direct, at the zone-boundary point k = (0.5, 0.5, 0). Here k is in the reciprocal axes of the conventional cell."], "on_the_method": {"known_error": "On compounds with a large volume per atom in our tests, it missed measured formation enthalpies by 0.06 eV per atom and volumes by 1.7% on average. Its competing phases and elements may have used any of our builds. Put on one zero, their energies agreed within 0.13 meV per atom in nine of ten, but about one magnetic run in fifty ended in another state."}}, "run_times": {"relaxation_and_ground_state": ["The learned potential PET-MAD, first guess at the structure, which DFT may not use (12 atoms): 10 s on 4 vCPUs (Intel Xeon).", "r²SCAN+rVV10 single point, 2 runs (12 atoms, 25 k-points): 13 s and 27 s (spin-polarised) on 4 vCPUs (Intel Xeon).", "r²SCAN+rVV10 relaxation, 2 runs (12 atoms): 10 s (25 k-points, 8 steps) and 14 s (72 k-points, 4 steps) on 16 vCPUs (Intel Xeon).", "r²SCAN+rVV10 single point with band energies (12 atoms, 25 k-points, bands at 26 k-points): 12 s on 16 vCPUs (Intel Xeon).", "r²SCAN+rVV10 single point with band energies (12 atoms, 25 k-points, bands at 8 k-points): 18 s on 4 vCPUs (Intel Xeon).", "r²SCAN+rVV10+SOC single point with band energies, 2 runs (12 atoms, 25 k-points): 31 s (with a search for the band edges over many further k-points) and 32 s (bands at 8 k-points) on 16 vCPUs.", "Together these used 31 vCPU-minutes."]}}